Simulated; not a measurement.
{"formula": "YCo2RhB", "space_group": "P4/mmm", "property": "magnetocrystalline anisotropy and orbital moments", "method": {"name": "r²SCAN with spin–orbit coupling, in the projected form, by second variation, summed by tetrahedra, without the spins' canting", "program": "dft", "known_error": "On 20 ferromagnetic metals in our tests, given their measured structures and orders, it had the measured easy direction for 16 and the anisotropy constant within a factor of two for 10, but another order can reverse its sign. r²SCAN has no unique form for spins that can tilt. On 60 random magnets with small cells, in the DFT code but with smearing, older PAW data and coarser k-meshes, the spin–orbit part in its multicollinear form, which we trust less, differed from the projected form's by a median of 21%, and had the other sign for 6."}, "notes": ["The anisotropy is for 0 K, and includes the dipolar energy. We haven't tested the orbital moments against measurements.", "The remaining notes are on the crystal's structure and ground state.", "r²SCAN puts the magnetic metals Cr, Fe and Co too low in energy beside many of their compounds, so one that has been made can seem unstable, most of all where that element is among its competing phases.", "r²SCAN can give a metal moments that are too large, or that the real one lacks, and can choose the wrong order."], "structure": {"cell": {"a": 4.014, "c": 4.144}, "sites": [["Y", "1a", 0, 0, 0], ["Co", "2e", 0, 0.5, 0.5], ["Rh", "1c", 0.5, 0.5, 0], ["B", "1d", 0.5, 0.5, 0.5]], "relaxed_in": "r²SCAN", "starting_structure": "a calculated one from the Alexandria database"}, "values": {"anisotropy_constant_MJ_per_m3": -0.86, "anisotropy_energy_meV_per_magnetic_atom": -0.18, "easy_plane_at_right_angles_to": "c", "direction_is_clear_of_the_k_point_error": true, "orbital_moments_μB": {"spins along c": {"Co": 0.032, "B": -0.004}, "spins along a": {"Co": 0.053, "B": 0.0}}}, "ground_state": {"method": "r²SCAN", "program": "dft", "energy_above_hull_meV_per_atom": 123, "magnetic_order": "antiferromagnetic"}, "notes_on_the_results": {"notes": ["In the calculated order, spins are parallel out to 4.01 Å, and opposed in all of the Co–Co pairs at 4.14 Å and in all at 5.02 Å. The real crystal's pattern can be another.", "Spin–orbit coupling is added to the collinear state by second variation. In r²SCAN the spin moments within atomic spheres are Co ±1.26, B ±0.04 μB.", "The spins lie in the plane at right angles to c. Along c they cost 0.180 meV per magnetic atom more, so K = −0.86 MJ/m³, to within about 0.01 from the k-points and how they are summed.", "In meV per magnetic atom, the energy along a less that along c is made of −0.158 from spin–orbit coupling in second variation with smearing, −0.002 from removing the smearing and −0.020 from the dipolar fields between the atoms (without a sample's shape). Half the change in each element's spin–orbit energy is Y +0.004, Co −0.184, Rh +0.025, B +0.000. That splits what two elements cause together equally between them, and would add up to the first part if second order were exact.", "Orbital moments are means over a site's atoms, projected on orthogonalised (Löwdin) atomic orbitals, in second variation, and positive where parallel to the atom's spin.", "The dipolar part is summed over the spin density of the run without spin–orbit coupling. It leaves out each atom's field on itself, taking an atom to be all the points that lie nearest to it. With touching spheres as the atoms, it would be −0.017 meV per magnetic atom, in place of −0.020.", "In its projected form, r²SCAN sees the spin density only along the direction that is being tested, so a tilt of the spins away from that direction has no exchange field. Symmetry lets the spins cant when they lie along some of these directions. The projected form leaves out the energy of that canting, which can exceed the whole anisotropy, and reverse its sign.", "The finest k-mesh has 3,240 points. The directions' energies are summed on it by tetrahedra, which have no smearing but converge more slowly with the k-mesh. The density, the spin and orbital moments and the elements' shares have a Gaussian smearing of 0.1 eV. The PAW data and the cutoff, of 561 eV, are the defaults of the DFT code."]}, "run_times": {"this_property": ["r²SCAN single point (10 atoms, 405 k-points, spin-polarised): 51 s on 4 vCPUs (Intel Xeon).", "NumPy and SciPy, dipolar sum over the spin density: 11 s on 4 vCPUs (Intel Xeon).", "r²SCAN single point with force-theorem magnetic anisotropy, continued from the converged state (10 atoms, 405 k-points, 3,240-point k-mesh for the non-self-consistent bands, spin-polarised): 6.9 min on 4 vCPUs (Intel Xeon).", "Together these used 32 vCPU-minutes."]}}